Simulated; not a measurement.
{"material": "amorphous SiO₂/largely crystalline HfO₂ with an oxide layer of Bi", "family": "dipole layers between amorphous silica and largely crystalline hafnia", "design": {"dopant": "Bi", "codopant": null, "share": 50}, "added_cations_1e14_per_cm2": {"Bi": 7.26}, "method": "Learned potentials made this structure. NEP89 quenched the two films, and PET-MAD relaxed them, and then, with every mass set to 25 u, melted the middle of the stack at 5000 K, held it at 3200 K for 4.5 ps, cooled it to 1400 K in 9 ps and then to 100 K, and relaxed it. r²SCAN at 500 eV (PAW, Γ point, dipole correction) then relaxed it for up to 12 steps, towards 0.12 eV/Å. Atoms tagged 0 stayed where the potentials put them, and those tagged 2 moved as one body. The undoped stacks' and crystalline oxides' values were calculated beforehand in the DFT code, with the same PAW files. A threshold shift is the vacuum step of a blank, which is the same stack with a layer of HfO₂, less this stack's.", "check_against_measurements": "This method missed its check: for six elements, differences between mean shifts were 0.32 V off, where 0.25 was allowed and predicting no change gives 0.44. That supports a large change's direction, and not its size. The other quantities are unchecked. No measured shift was compared for Bi.", "limits": "There is no silicon channel, gate metal or fixed charge, and the layer was put at the interface by hand. The potentials have no explicit long-range electrostatics. PET-MAD's energies favour large dipoles more than r²SCAN's do, so it probably exaggerates differences between layers. The slab's free faces can set its gap. The melt's height is fixed by an assumed volume for each oxide, which the added thickness mostly repeats.", "note": "This is one small glass. Its step scatters from glass to glass by 0.6 to 1.2 V, depending on the layer, so only the mean of many is a prediction. A state's shares are as the DFT code divides it among the atoms, and another division would give other shares.", "zero_of_the_shifts": "The blank only adds HfO₂ to HfO₂, which should shift nothing, yet its vacuum step lies 0.26 ± 0.05 V from that of the stack with no layer, for an unknown cause. So the zero of these shifts is unsure by about that much, and those from the blank were mostly more negative than the measured ones.", "threshold_shift_of_all_cells_V": {"mean": -0.673, "standard_error": 0.064, "cells": 128, "mean_from_the_stack_with_no_layer": -0.408}, "r2SCAN": {"vacuum_step_hafnia_less_silica_eV": -0.435, "slab_gap_eV": 3.081, "highest_filled_state_shares": {"Si": 0.0, "O": 0.95, "Hf": 0.05, "Bi": 0.0}, "lowest_empty_state_shares": {"Si": 0.01, "O": 0.44, "Hf": 0.03, "Bi": 0.51}, "threshold_shift_V": -1.418, "largest_force_left_eV_per_angstrom": 0.106, "dopants": {"Bi": {"effective_coordination_number": 3.58, "oxygen_bond_angstrom": 2.184, "share_of_its_oxygens_on_Si": 0.65, "share_of_its_oxygens_on_Hf": 0.43}}, "Si_O_Si_bridges": 39, "oxygens_on_one_Si": 18, "O_O_bonds": 0}, "structure_from_the_learned_potentials": {"cell_angstrom": [10.5, 10.5, 30.0], "elements": "Si Si Si O O O O O Si O O O O O O O O O Si O Si O O O Si O O O O O Si O Si O O Si Si O Si Si Si O O O Si O O O Si O O Si O Si Si O O O O O O O O Si O O O Si Si O Si Si Hf O O Hf Hf O Hf O O O O O O Hf O Hf O Hf Hf O O Hf Hf O O O O Hf O O Hf O O O O Hf Hf Hf O Hf O O O O O Hf O O O O O Hf O Hf Hf O Hf O O O Hf O Hf O O O O O Hf O O O Bi O O Bi O O Bi O Bi Bi O O O Bi O O Bi O O Bi", "tags": "10100011001001011011010010101011010110001111011001101101000110010101100012212221222112122222121212221112112111221111212111212122111122222121112111111111111111111111", "positions_angstrom": [[4.26, 8.372, 12.514], [5.356, 6.507, 6.043], [5.629, 1.452, 9.333], [4.18, 5.397, 5.882], [1.628, 4.806, 5.81], [1.114, 8.47, 7.977], [5.138, 2.209, 10.698], [2.859, 4.613, 12.832], [8.049, 5.33, 6.255], [6.78, 2.412, 8.708], [8.158, 1.733, 18.036], [6.089, 2.103, 6.191], [2.906, 4.525, 8.106], [7.531, 2.576, 11.943], [0.042, 10.028, 6.178], [0.288, 4.947, 12.178], [7.515, 8.288, 14.831], [6.75, 5.894, 5.45], [2.901, 5.599, 9.296], [8.111, 10.489, 12.294], [1.043, 8.726, 6.385], [5.494, 7.879, 9.95], [2.514, 9.02, 5.826], [9.442, 9.755, 8.511], [0.483, 1.667, 9.736], [4.476, 9.098, 7.729], [3.149, 9.08, 11.516], [7.927, 3.803, 6.763], [1.245, 10.31, 12.827], [8.487, 1.21, 6.96], [0.353, 4.686, 10.57], [1.697, 0.756, 10.401], [0.017, 8.71, 9.135], [7.47, 3.173, 19.973], [3.513, 2.834, 6.169], [8.773, 1.217, 16.616], [4.912, 0.343, 17.302], [0.571, 7.324, 5.724], [4.574, 1.642, 6.542], [4.758, 7.742, 8.563], [5.89, 2.688, 12.06], [9.561, 1.383, 10.5], [6.282, 0.053, 9.687], [5.443, 4.277, 12.373], [0.358, 5.767, 6.163], [0.861, 3.196, 10.156], [0.665, 8.96, 10.573], [5.62, 6.753, 7.626], [9.351, 6.058, 8.689], [1.475, 5.731, 10.056], [9.386, 4.958, 9.897], [4.083, 9.208, 6.148], [3.936, 5.025, 10.398], [1.363, 5.028, 13.428], [9.804, 0.37, 7.382], [9.549, 7.453, 9.441], [4.896, 7.964, 5.424], [0.142, 5.61, 7.784], [4.504, 1.344, 8.147], [9.834, 1.956, 13.059], [4.264, 6.747, 12.366], [0.369, 1.413, 8.087], [4.37, 0.25, 5.724], [4.151, 5.203, 11.973], [9.456, 5.36, 5.428], [4.115, 8.691, 14.105], [3.315, 7.041, 8.729], [1.74, 9.875, 11.354], [8.725, 1.407, 11.93], [8.207, 6.273, 7.575], [3.06, 4.377, 6.483], [7.349, 2.369, 7.172], [6.31, 2.992, 18.067], [9.853, 5.237, 24.52], [6.356, 8.044, 24.575], [3.04, 4.529, 18.191], [1.107, 9.195, 24.144], [9.855, 10.487, 24.521], [8.104, 3.945, 24.149], [8.728, 5.242, 16.352], [1.105, 7.726, 22.754], [1.103, 5.201, 22.562], [2.854, 5.238, 24.516], [5.659, 0.775, 18.705], [7.881, 1.624, 15.34], [2.855, 1.362, 23.046], [1.881, 4.251, 19.964], [8.107, 9.194, 24.149], [6.352, 2.795, 24.576], [6.354, 1.358, 23.051], [1.104, 3.946, 24.144], [8.102, 2.474, 22.762], [3.35, 0.343, 17.609], [2.856, 6.612, 23.046], [8.008, 5.096, 20.204], [4.613, 10.451, 22.563], [6.108, 8.9, 20.398], [2.856, 8.048, 24.571], [4.61, 5.202, 22.564], [4.605, 3.945, 24.146], [1.051, 9.689, 16.555], [3.668, 9.027, 19.834], [1.346, 2.148, 19.922], [8.106, 7.724, 22.76], [4.088, 6.265, 18.624], [6.874, 4.937, 18.478], [8.104, 5.198, 22.566], [9.932, 6.081, 17.701], [7.942, 8.182, 20.463], [10.437, 9.249, 18.171], [4.608, 7.726, 22.758], [9.853, 1.359, 23.049], [9.565, 6.658, 21.041], [6.427, 1.055, 21.024], [10.188, 1.987, 16.21], [4.538, 3.376, 18.667], [8.104, 10.449, 22.566], [8.19, 1.246, 20.102], [6.354, 5.236, 24.523], [9.963, 1.793, 20.828], [2.786, 6.674, 20.967], [1.343, 5.628, 17.294], [1.103, 10.451, 22.562], [1.696, 1.06, 16.825], [9.858, 8.047, 24.572], [4.668, 0.098, 20.405], [4.609, 9.195, 24.147], [1.103, 2.474, 22.755], [0.959, 5.984, 20.447], [2.522, 1.584, 15.038], [9.87, 7.78, 16.661], [0.581, 7.519, 19.05], [6.356, 6.609, 23.05], [4.606, 2.476, 22.756], [9.854, 6.61, 23.048], [6.355, 10.485, 24.525], [2.856, 10.488, 24.514], [8.259, 7.018, 18.856], [2.853, 2.798, 24.57], [3.597, 5.053, 16.185], [4.543, 7.329, 20.201], [8.854, 9.774, 19.605], [9.855, 2.797, 24.573], [9.875, 4.854, 19.35], [9.152, 3.336, 14.681], [5.333, 1.888, 13.344], [5.743, 9.015, 12.281], [7.155, 9.007, 10.708], [1.903, 2.731, 18.012], [1.409, 6.421, 14.23], [2.57, 6.891, 15.979], [0.894, 3.79, 14.375], [6.76, 6.032, 16.701], [9.473, 8.936, 14.954], [6.54, 6.477, 20.88], [8.952, 10.117, 16.755], [2.942, 1.316, 20.778], [6.023, 9.837, 14.492], [0.705, 0.571, 18.731], [6.287, 4.0, 16.177], [4.56, 3.121, 15.027], [5.458, 9.524, 16.597], [5.314, 1.716, 16.466], [1.649, 1.883, 13.143]]}, "structure_after_r2SCAN": {"cell_angstrom": [10.5, 10.5, 30.0], "elements": "Si Si Si O O O O O Si O O O O O O O O O Si O Si O O O Si O O O O O Si O Si O O Si Si O Si Si Si O O O Si O O O Si O O Si O Si Si O O O O O O O O Si O O O Si Si O Si Si Hf O O Hf Hf O Hf O O O O O O Hf O Hf O Hf Hf O O Hf Hf O O O O Hf O O Hf O O O O Hf Hf Hf O Hf O O O O O Hf O O O O O Hf O Hf Hf O Hf O O O Hf O Hf O O O O O Hf O O O Bi O O Bi O O Bi O Bi Bi O O O Bi O O Bi O O Bi", "tags": "10100011001001011011010010101011010110001111011001101101000110010101100012212221222112122222121212221112112111221111212111212122111122222121112111111111111111111111", "positions_angstrom": [[4.198, 8.451, 12.487], [5.356, 6.507, 6.043], [5.616, 1.479, 9.339], [4.18, 5.397, 5.882], [1.628, 4.806, 5.81], [1.114, 8.47, 7.977], [5.105, 2.267, 10.673], [2.843, 4.746, 12.75], [8.049, 5.33, 6.255], [6.78, 2.412, 8.708], [7.886, 2.149, 17.855], [6.089, 2.103, 6.191], [2.906, 4.525, 8.106], [7.469, 2.602, 11.938], [0.042, 10.028, 6.178], [0.251, 4.98, 12.138], [7.287, 8.556, 14.748], [6.75, 5.894, 5.45], [2.896, 5.604, 9.285], [8.141, 10.546, 12.343], [1.043, 8.726, 6.385], [5.509, 7.889, 9.942], [2.514, 9.02, 5.826], [9.442, 9.755, 8.511], [0.454, 1.689, 9.732], [4.476, 9.098, 7.729], [3.068, 9.103, 11.491], [7.927, 3.803, 6.763], [1.177, 10.368, 12.829], [8.487, 1.21, 6.96], [0.343, 4.695, 10.544], [1.654, 0.77, 10.394], [0.017, 8.71, 9.135], [7.003, 3.527, 19.771], [3.513, 2.834, 6.169], [8.535, 1.591, 16.481], [4.739, 0.664, 17.251], [0.571, 7.324, 5.724], [4.574, 1.642, 6.542], [4.758, 7.742, 8.563], [5.83, 2.758, 12.047], [9.525, 1.431, 10.495], [6.275, 0.086, 9.71], [5.449, 4.369, 12.338], [0.358, 5.767, 6.163], [0.856, 3.213, 10.13], [0.604, 8.978, 10.592], [5.62, 6.753, 7.626], [9.351, 6.058, 8.689], [1.473, 5.737, 10.042], [9.368, 4.953, 9.882], [4.083, 9.208, 6.148], [3.971, 5.077, 10.364], [1.352, 5.146, 13.361], [9.804, 0.37, 7.382], [9.55, 7.451, 9.436], [4.896, 7.964, 5.424], [0.142, 5.61, 7.784], [4.504, 1.344, 8.147], [9.806, 2.089, 13.034], [4.324, 6.833, 12.341], [0.369, 1.413, 8.087], [4.37, 0.25, 5.724], [4.169, 5.298, 11.93], [9.456, 5.36, 5.428], [4.007, 8.773, 14.067], [3.315, 7.041, 8.729], [1.668, 9.914, 11.366], [8.701, 1.479, 11.937], [8.207, 6.273, 7.575], [3.06, 4.377, 6.483], [7.349, 2.369, 7.172], [5.995, 3.365, 17.878], [9.258, 5.661, 24.334], [5.761, 8.468, 24.389], [2.636, 4.787, 18.119], [0.512, 9.619, 23.958], [9.26, 10.911, 24.335], [7.509, 4.369, 23.963], [8.37, 5.595, 16.158], [0.51, 8.149, 22.568], [0.508, 5.625, 22.376], [2.259, 5.662, 24.33], [5.606, 1.093, 18.573], [7.722, 2.032, 15.158], [2.26, 1.786, 22.86], [1.388, 4.599, 19.85], [7.512, 9.618, 23.963], [5.757, 3.219, 24.39], [5.759, 1.782, 22.865], [0.509, 4.369, 23.958], [7.507, 2.898, 22.576], [3.236, 0.78, 17.867], [2.261, 7.036, 22.86], [7.49, 5.469, 20.034], [4.018, 10.875, 22.377], [5.577, 9.31, 20.149], [2.261, 8.472, 24.385], [4.015, 5.626, 22.378], [4.01, 4.369, 23.96], [0.827, 9.95, 16.583], [3.083, 9.416, 19.808], [0.747, 2.526, 19.84], [7.51, 8.148, 22.574], [3.536, 6.632, 18.492], [6.393, 5.324, 18.289], [7.509, 5.622, 22.38], [9.548, 6.399, 17.545], [7.38, 8.528, 20.231], [10.034, 9.572, 18.096], [4.012, 8.15, 22.572], [9.258, 1.783, 22.862], [8.98, 7.035, 20.844], [5.782, 1.521, 20.867], [10.018, 2.245, 16.114], [4.165, 3.625, 18.432], [7.509, 10.873, 22.38], [7.554, 1.527, 19.926], [5.759, 5.659, 24.337], [9.35, 2.114, 20.648], [2.222, 7.054, 20.802], [0.945, 5.889, 17.127], [0.508, 10.875, 22.376], [1.5, 1.288, 16.89], [9.263, 8.471, 24.386], [4.079, 0.56, 20.14], [4.013, 9.619, 23.96], [0.508, 2.898, 22.569], [0.429, 6.311, 20.326], [2.366, 1.649, 15.091], [9.54, 8.118, 16.538], [0.11, 7.812, 18.915], [5.761, 7.033, 22.864], [4.01, 2.9, 22.57], [9.259, 7.034, 22.862], [5.76, 10.909, 24.339], [2.261, 10.912, 24.328], [7.761, 7.359, 18.614], [2.258, 3.222, 24.384], [3.272, 5.25, 16.12], [3.988, 7.726, 20.068], [8.368, 10.096, 19.435], [9.26, 3.221, 24.387], [9.374, 5.192, 19.2], [9.138, 3.593, 14.543], [5.166, 2.018, 13.308], [5.633, 9.193, 12.249], [7.113, 9.056, 10.762], [1.475, 3.03, 17.957], [1.323, 6.575, 14.076], [2.299, 7.115, 15.93], [0.936, 3.91, 14.327], [6.437, 6.421, 16.499], [9.225, 9.276, 14.825], [5.98, 6.865, 20.672], [8.654, 10.476, 16.592], [2.382, 1.747, 20.632], [5.775, 10.065, 14.463], [0.321, 0.87, 18.667], [5.986, 4.328, 15.98], [4.34, 3.4, 14.922], [5.1, 9.791, 16.541], [5.094, 1.968, 16.317], [1.62, 1.942, 13.164]]}, "run_times": ["melt and quench of 2 cells with the learned potential PET-MAD, 64 runs (164 atoms): 2,056 to 6,137 s each on 4 vCPUs (AMD EPYC, Intel Xeon).", "r²SCAN relaxation, 128 runs (164 atoms): 102 to 1,683 s each on 16 vCPUs (AMD EPYC, Intel Xeon).", "HSE06 single point, 4 runs (164 atoms): 392 to 1,036 s each on 16 vCPUs (AMD EPYC, Intel Xeon)."]}